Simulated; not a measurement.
{"formula": "Cs2Cu3MnF12", "space_group": "R-3m", "property": "Bader charges", "method": {"name": "r²SCAN+U (U = 3 eV on Cu and 1.7 eV on Mn), with Bader's analysis of the density", "program": "our DFT code", "known_error": "In our tests on over 100 crystals, our DFT code's and VASP's mean charges of an element differed by 0.01 e in the median, and by about 0.3 e at most, in perchlorates, where our DFT code's match a calculation with all the electrons."}, "notes": ["Sites are numbered by element in the order of the structure's list, and are given only where an element's atoms differ by 0.05 e or more.", "A Bader charge is not an oxidation state: in a salt it's usually smaller, and in an alloy it also counts how the atoms share the space.", "Our own script averages the atoms' charges, and gives any maximum of the density on a bond between two like atoms of a non-metal or metalloid to those atoms.", "The remaining notes are on the crystal's structure and ground state.", "In our tests on five chlorides and bromides, the gap in r²SCAN with a U was up to 1.5 eV too narrow. We have tested no fluoride, whose gap may be several eV too narrow.", "r²SCAN+U can choose the wrong magnetic order, or give one to a crystal that really has none.", "Where Cu is beyond divalent, the gap and the moments can be false: r²SCAN with a U gave both to LaCuO₃, whose films are paramagnetic metals (Wang et al., arXiv:2504.07369, 2025)."], "caution": "The crystal's structure or ground state is in some doubt; see the notes after the results.", "values": {"mean_charges_e": {"Cs": 0.95, "Cu": 1.46, "Mn": 2.26, "F": -0.71}, "charges_of_unlike_sites_e": {"F1": -0.69, "F2": -0.74}, "mean_basin_volumes_Å3": {"Cs": 37.5, "Cu": 9.0, "Mn": 6.2, "F": 14.3}}, "structure": {"cell": {"a": 7.042, "c": 19.518}, "sites": [["Cs", "6c", 0, 0, 0.3842], ["Cu", "9d", 0.5, 0, 0.5], ["Mn", "3a", 0, 0, 0], ["F", "18h", 0.1226, 0.8774, 0.9473], ["F", "18h", 0.1307, 0.8693, 0.1897]], "relaxed_in": "r²SCAN+U (U = 3 eV on Cu and 1.7 eV on Mn)", "starting_structure": "a guess, made by putting other elements into another crystal's structure, and relaxing or resizing it with learned potentials"}, "ground_state": {"method": "r²SCAN+U", "program": "our DFT code", "energy_above_hull_meV_per_atom": 0, "magnetic_order": "antiferromagnetic"}, "notes_on_the_results": {"notes": ["The remaining notes are on the crystal's structure and ground state.", "In its magnetic order, a distortion shifts atoms by up to 0.01 Å, which is averaged out in the structure that is given."]}, "run_times": {"this_property": ["Our DFT code, r²SCAN+U single point with Bader charges (36 atoms, 72 k-points, spin-polarised): 1.8 min on 16 vCPUs (Intel Xeon)."]}}